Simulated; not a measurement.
{"formula": "Rb2KTl3Cl6", "space_group": "C2/m", "property": "spin–orbit splittings at the band edges", "method": {"name": "r²SCAN with spin–orbit coupling", "program": "dft", "known_error": "In our tests on 11 semiconductors with no atom heavier than tellurium, r²SCAN's split-off energies were typically 5% under the measured ones (in Carrier and Wei, arXiv:cond-mat/0403409), while its gaps are usually too narrow, and its spin splittings have had only one test against measurement (Sakano et al., arXiv:1205.3005)."}, "notes": ["The bands, and so the gap, were made self-consistent with spin–orbit coupling, with no atom moved.", "The crystal has an inversion, which with time reversal keeps every level twofold, so no band's spins are split.", "Coordinates of k are in the reciprocal axes of the conventional cell.", "The remaining notes are on the crystal's structure and ground state.", "Without spin–orbit coupling, the gap in r²SCAN+rVV10 of a halide of Tl or Pb is typically about 10% too narrow.", "With spin–orbit coupling a gap in r²SCAN+rVV10 is usually too narrow, so it needn't be nearer the real one than the gap without."], "structure": {"cell": {"a": 19.738, "b": 4.522, "c": 9.077, "beta": 103.21}, "sites": [["Rb", "4i", 0.3343, 0, 0.6703], ["K", "2a", 0, 0, 0], ["Tl", "2c", 0, 0, 0.5], ["Tl", "4i", 0.3329, 0, 0.166], ["Cl", "4i", 0.1613, 0, 0.0751], ["Cl", "4i", 0.1654, 0, 0.583], ["Cl", "4i", 0.497, 0, 0.2415]], "relaxed_in": "r²SCAN+rVV10", "starting_structure": "a calculated one from the Alexandria database"}, "values": {"r²SCAN_gap_without_the_coupling_eV": 4.07, "r²SCAN_gap_with_the_coupling_eV": 3.87, "valence_top_at": "zone-boundary point k = (0.5, 0.5, −0.5)", "conduction_bottom_at": "zone-boundary point k = (1, 0, −0.5)", "valence_spin_splitting_meV": 0, "valence_spin_splitting_coefficient_α_eV_Å": 0, "conduction_spin_splitting_meV": 0, "conduction_spin_splitting_coefficient_α_eV_Å": 0}, "ground_state": {"method": "r²SCAN+rVV10", "program": "dft", "energy_above_hull_meV_per_atom": 25, "magnetic_order": "none"}, "notes_on_the_results": {"notes": ["Without the coupling, the valence edge at the zone-boundary point k = (0.5, 0.5, −0.5) has three levels within 181 meV. With it, the second pair of levels there lies 42 meV lower than the first, and the third 183 meV lower. The closest fit to one threefold level has a split-off energy of 13 meV. That doesn't count as a value, since unrelated levels can fit so small an energy by chance.", "Without the coupling, the conduction edge isn't a threefold level that lies clear of the other bands, so it gets no split-off energy."]}, "run_times": {"this_property": ["r²SCAN single point, 2 runs (12 atoms): 16 s (24 k-points) and 43 s (108 k-points) on 4 vCPUs (Intel Xeon).", "r²SCAN single point with band energies, 2 runs (12 atoms, 24 k-points): 8 s (bands at 42 k-points) and 10 s (bands at 80 k-points) on 16 vCPUs.", "r²SCAN single point with band energies (12 atoms, 24 k-points, bands at 30 k-points): 34 s on 4 vCPUs (Intel Xeon).", "r²SCAN+SOC single point with band energies (12 atoms, 24 k-points, with a search for the band edges over many further k-points): 20 s on 16 vCPUs (Intel Xeon).", "Together these used 16 vCPU-minutes."]}}